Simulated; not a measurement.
{"molecule": "MoO2(NEtMe)", "what": "The cross section and rate for the ionisation of (ethylmethylamido)dioxomolybdenum by electrons, with its polarisability, in the gas", "formula": "C3H8MoNO2", "ligands": {"NEtMe": "ethylmethylamido"}, "about": "Each species is calculated as one molecule in vacuum, in its lowest form found. Molecules are chosen to fill series, and some have never been made.", "series": ["The ions of MoO2X, in the gas"], "method": {"structure": "The lowest form found of the neutral, a doublet, from starts that the learned potential OrbMol-v2 proposed. It was relaxed in ωB97X-D3(BJ), in PySCF.", "cross_section": "The binary-encounter-Bethe (BEB) model of Kim and Rudd (Phys. Rev. A 50, 3954), a formula with no fitted constant, on the binding and kinetic energies of Hartree–Fock orbitals from PySCF 2.15.1. Those are in def2-TZVP. The level with the largest share (84%) of the orbital that ωB97X-D3(BJ)'s ion lacks is moved to ωB97M-V's vertical ionisation energy, as is any that lies above that, and the others keep Hartree–Fock's energies, which are often too deep. The rates depend strongly on those levels, so they're rougher than the peak. It's the total over all the ions that a collision gives, but leaves out excitation followed by autoionisation. Orbitals of like energies are listed together. Atoms beyond Ne have that basis uncontracted, and SBKJC core potentials, after Huo and Kim (Chem. Phys. Lett. 319, 576). Ionisation from those cores is left out.", "on_G₀W₀'s_levels": "The same sum, on ωB97X-D3(BJ)'s orbitals in that basis, with their binding energies from PySCF's G₀W₀ (density-fitted, by analytic continuation), and with no level moved. Each estimates a band of the photoelectron spectrum, without spin–orbit coupling, though beyond about 20 eV a real band often breaks up into satellites. Levels that DFT puts deeper than 40 eV only keep DFT's energies, and are marked so. A level's make-up is Löwdin's, in the free atoms' orbitals. Each spin has levels of its own, which only roughly stand for the ion's multiplets.", "dipole_and_polarisability": "ωB97M-V without its VV10 term, in PySCF, with all electrons in x2c-TZVPPall and diffuse functions. The polarisability is the electronic part alone, from the dipole in small static fields."}, "checks_against_measurements": ["On 1 measured peak cross section of a transition metal's compound, BEB on Hartree–Fock's levels is off by 0.30 Å² (2.0%), but that is too few to judge. BEB on G₀W₀'s levels is off by 9.7%.", "The rates, and the cross sections away from the peak, aren't checked.", "On 23 measured first photoelectron bands of transition metals' compounds (mostly closed shells), G₀W₀ is off by a mean of 0.25 eV (2.6%) and at most 0.7 eV, which passes the limit of 5% that was set beforehand. Their deeper levels aren't checked.", "On 16 measured polarisabilities (of hydrides, halides, three metallocenes and OsO4), ωB97M-V is off by a mean of 0.31 Å³ (3.6%), which passes the limit of 6% that was set beforehand, as do its trends. It had no case like this one, so this counts as unchecked."], "vertical_ionisation_energy_eV": {"ωB97M-V": 8.35, "PBE0-D3(BJ)": 8.27, "r²SCAN-D4": 8.13, "B2GP-PLYP-D3(BJ)": 7.93, "CCSD(T)": 8.16}, "Hartree–Fock_orbitals_[binding_eV,kinetic_eV,electrons]": [[9.6, 39.7, 1], [10.5, 47.5, 1, "moved to the ionisation energy"], [11.4, 41.5, 1], [12.2, 54.6, 2], [12.8, 51.0, 1], [13.0, 61.1, 2], [13.6, 47.3, 1], [14.1, 35.3, 1], [14.2, 29.8, 1], [14.3, 42.6, 3], [14.5, 46.2, 1], [14.6, 36.4, 1], [15.1, 42.1, 1], [15.3, 54.9, 3], [15.5, 61.6, 1], [16.3, 49.0, 2], [16.4, 26.7, 2], [17.7, 35.2, 2], [18.0, 33.8, 2], [18.2, 25.4, 2], [22.8, 37.9, 2], [25.1, 39.0, 2], [28.3, 37.0, 2], [32.0, 82.2, 1], [32.7, 71.1, 1], [33.3, 54.9, 1], [33.4, 76.8, 1], [33.6, 61.5, 1], [34.4, 77.6, 1], [50.9, 52.0, 1], [53.0, 49.6, 2], [54.9, 49.8, 3], [83.8, 33.1, 1], [85.9, 32.9, 1], [306.7, 435.9, 6], [424.5, 601.9, 2], [559.6, 794.6, 4]], "BEB_cross_section_Å²": {"10 eV": 0.157, "12 eV": 0.469, "15 eV": 1.44, "20 eV": 4.57, "30 eV": 9.72, "50 eV": 14.5, "70 eV": 15.9, "100 eV": 15.9, "200 eV": 13.2, "500 eV": 8.05, "1000 eV": 4.95}, "its_peak": {"eV": 85, "Å²": 16.1}, "BEB_rate_coefficient_for_Maxwellian_electrons_m³_per_s": {"kT = 2 eV": {"value": 3e-16, "with_the_methods'_highest_and_lowest_ionisation_energies": [3e-16, 3.5e-16]}, "kT = 3 eV": {"value": 2.4e-15, "with_the_methods'_highest_and_lowest_ionisation_energies": [2.4e-15, 2.6e-15]}, "kT = 5 eV": {"value": 1.7e-14, "with_the_methods'_highest_and_lowest_ionisation_energies": [1.7e-14, 1.7e-14]}, "kT = 10 eV": {"value": 9.6e-14, "with_the_methods'_highest_and_lowest_ionisation_energies": [9.6e-14, 9.7e-14]}}, "on_G₀W₀'s_levels": {"G₀W₀_levels_[binding_eV,kinetic_eV,electrons,make-up]": [[8.5, 44.5, 1, "53% Mo 4d, 22% O 2p"], [9.9, 44.2, 2, "52% N 2p"], [10.6, 65.9, 2, "96% O 2p"], [11.1, 58.9, 2, "64% O 2p"], [12.0, 53.1, 2, "62% O 2p, 25% Mo 4d"], [12.7, 49.4, 1, "28% O 2p, 27% C 2p"], [13.0, 48.2, 2, "45% O 2p, 26% Mo 4d"], [13.1, 44.7, 2, "42% C 2p"], [13.2, 38.7, 3, "41% C 2p, 27% H 1s"], [13.3, 56.2, 2, "48% O 2p, 20% Mo 4d"], [13.5, 48.4, 1, "35% O 2p, 27% C 2p"], [13.7, 40.1, 1, "38% C 2p, 27% H 1s"], [14.4, 43.5, 2, "31% O 2p, 24% C 2p"], [15.3, 27.3, 2, "60% C 2p, 32% H 1s"], [16.2, 35.0, 2, "46% C 2p, 24% N 2p"], [16.6, 34.1, 2, "47% C 2p, 24% N 2p"], [16.8, 25.7, 2, "55% C 2p, 24% H 1s"], [20.3, 38.9, 2, "28% H 1s, 24% C 2p"], [22.2, 40.1, 2, "39% C 2s, 32% H 1s"], [24.8, 38.1, 2, "53% C 2s, 25% H 1s"], [26.9, 85.0, 2, "83% O 2s"], [27.6, 80.1, 2, "75% O 2s"], [28.4, 50.2, 2, "40% N 2s, 25% C 2s"], [46.7, 50.4, 2, "96% Mo 4p", "DFT's"], [47.7, 49.7, 4, "94% Mo 4p", "DFT's"], [74.3, 33.1, 2, "96% Mo 4s", "DFT's"], [280.6, 435.5, 6, "99% C 1s", "DFT's"], [393.3, 601.4, 2, "100% N 1s", "DFT's"], [522.9, 793.9, 4, "100% O 1s", "DFT's"]], "BEB_cross_section_Å²": {"10 eV": 0.135, "12 eV": 0.684, "15 eV": 2.45, "20 eV": 6.42, "30 eV": 12.3, "50 eV": 17.4, "70 eV": 18.8, "100 eV": 18.6, "200 eV": 15.2, "500 eV": 9.17, "1000 eV": 5.62}, "its_peak": {"eV": 80, "Å²": 18.9}, "BEB_rate_coefficient_for_Maxwellian_electrons_m³_per_s": {"kT = 2 eV": 4.3e-16, "kT = 3 eV": 3.5e-15, "kT = 5 eV": 2.3e-14, "kT = 10 eV": 1.2e-13}, "agreement": "Its first level, at 8.48 eV, is 2% above ωB97M-V's vertical ionisation energy. Its peak is 18% above that on Hartree–Fock's levels, and its rate at kT = 3 eV is 45% above theirs."}, "in_ωB97M-V": {"dipole_moment_D": 5.48, "mean_polarisability_Å³": 13.9}, "atoms_in_ωB97X-D3(BJ)_Å": "Mo 0.000 0.000 0.000; O -1.562 0.460 -0.452; O 0.360 -0.054 1.650; C 2.966 -1.368 0.253; C 2.433 -1.442 -1.168; N 1.130 -0.803 -1.337; C 0.646 -0.883 -2.716; H 3.957 -1.843 0.306; H 2.301 -1.882 0.963; H 3.072 -0.324 0.589; H 3.141 -0.958 -1.866; H 2.347 -2.497 -1.488; H -0.340 -0.407 -2.809; H 1.348 -0.374 -3.398; H 0.557 -1.937 -3.033", "run_times": ["ωB97X-D3(BJ) relaxations of a neutral species, with its vibrations, and its single points in four functionals and with spin–orbit coupling, and its ions at that structure, its Hartree–Fock orbitals and its dipole in small fields, in PySCF (15 atoms): 741 s on 8 vCPUs (AMD EPYC).", "ωB97X-D3(BJ) single points of a neutral and its cation, with the neutral's Hartree–Fock orbitals and G0W0 levels, in PySCF (15 atoms): 136 s on 8 vCPUs (Intel Xeon)."]}